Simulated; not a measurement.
{"formula": "La9Al3O2", "space_group": "P-3m1", "property": "surface energy and work function", "of": {"face": "(1 0 -1 0)", "termination": "half a plane of LaAl, with 2 La at 1.04 Å beneath it as cut"}, "method": {"name": "r²SCAN on a slab", "program": "dft", "known_error": "In our r²SCAN tests, work functions were 0.2 eV too low on average and up to 0.7 (37 faces of 16 crystals), and five elements' mean surface energies within 21% of measurement; compounds' are untested."}, "notes": ["The surface stress is rough: in our test on one face of a metal, it went from 0.8 to 1.9 N/m with the mesh and the thickness.", "The cut leaves half of one plane on each side, and a face that ends in a whole plane can have very different values.", "The cut breaks 16.0 La–Al (3.57 to 3.58 Å), 16.0 La–La (3.56 to 3.60 Å) and 1.6 La–O (2.50 Å) bonds per nm², for the two new faces together.", "The slab is bare and stoichiometric. A learned potential (PET-OMat) chose its cut and starting positions, from which r²SCAN relaxed it, with its middle held. A reconstruction may have been missed, and no other thickness was tried."], "structure": {"cell": {"a": 7.141, "c": 8.758}, "sites": [["La", "3e", 0.5, 0, 0], ["La", "6i", 0.1682, 0.8318, 0.3327], ["Al", "1a", 0, 0, 0], ["Al", "2d", "1/3", "2/3", 0.6661], ["O", "2d", "1/3", "2/3", 0.1607]], "relaxed_in": "r²SCAN", "starting_structure": "a guess, made by putting other elements into a known structure and scaling its cell", "slab": {"atoms": 56, "thickness_A": 12.4, "surface_cell": {"a": 7.14, "b": 17.52, "gamma": 90.0}}}, "values": {"surface_energy_J_per_m2": 0.97, "work_function_eV": 2.85, "tensile_surface_stress_averaged_over_directions_N_per_m": 1.0, "outer_atoms_move_out_from_slab_middle_A": {"Al": -0.47, "La": -0.17}}, "ground_state": {"method": "r²SCAN", "program": "dft", "energy_above_hull_meV_per_atom": 78, "magnetic_order": "none"}, "notes_on_the_results": {"notes": ["Another cut of this face gives 0.96 J/m², as the mean of its two sides."]}, "run_times": {"this_property": ["The learned potential PET-OMat, first guess at the structure, which DFT may not use (14 atoms): 8 s on 4 vCPUs (Intel Xeon).", "The learned potential PET-OMat, screening and relaxations of candidate slabs, 3 runs (at most 112 atoms): from 36 s (1 face) to 7.2 min (13 faces) on 16 vCPUs (AMD EPYC), summing to 9.5 min.", "r²SCAN relaxation in a fixed cell, 4 runs (cell with vacuum): from 29 s (28 atoms, 36 k-points, 5 steps) to 3.1 min (42 atoms, 36 k-points, 5 steps) on 16 vCPUs (AMD EPYC), summing to 8.8 min.", "r²SCAN single point, 8 runs: from 14 s (14 atoms, 8×8×8 k-mesh) to 3.3 min (42 atoms, 64 k-points, cell with vacuum) on 16 vCPUs (AMD EPYC), summing to 12 min.", "Together these used 8.1 vCPU-hours.", "These runs were for 4 cuts of its faces together."]}}